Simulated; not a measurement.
{"material": "amorphous Si₅₀P₃₀K₂₀ oxide", "nominal_atomic_percent": {"K": 7.02, "O": 64.91, "P": 10.53, "Si": 17.54}, "how_its_cells_were_made": "The learned potential PET-MAD-S 1.6 cooled 6 melts of about 103 atoms (starting temperature 3800 to 4500 K) at 83 to 98 K/ps, with its pressure corrected to DFT's, to 45% of their starting temperature, and then to 300 K in a few ps. VASP, in r²SCAN+rVV10 without spin, then relaxed each glass's atoms and volume at 0 K. Springs kept the hot anions from pairing. So fast a quench leaves more disorder than a real glass has, and the composition may really crystallise or unmix.", "cell": "Number 4 of 6. One cell's values scatter about the glass's.", "atoms_in_the_cell": {"K": 7, "O": 67, "P": 11, "Si": 18}, "structure": {"method": "A learned potential's quench, last relaxed in r²SCAN+rVV10 by our DFT code.", "cubic_cell_side_angstrom": 11.575, "positions_angstrom": {"K": [[1.63, 1.08, 5.22], [6.43, 0.09, 3.29], [11.3, 5.63, 0.43], [3.5, 6.96, 0.44], [10.59, 5.24, 4.09], [6.84, 5.07, 4.67], [5.43, 3.65, 0.9]], "O": [[3.96, 5.31, 2.43], [0.35, 10.72, 0.93], [6.0, 7.62, 5.79], [10.16, 6.54, 7.22], [5.15, 3.04, 8.34], [8.56, 11.57, 8.57], [1.0, 5.06, 6.14], [1.11, 3.63, 11.34], [8.71, 0.89, 3.92], [5.04, 2.96, 5.73], [5.39, 0.59, 0.19], [0.39, 5.16, 8.56], [9.4, 5.08, 9.27], [7.54, 11.06, 11.37], [3.76, 1.15, 7.14], [3.02, 10.94, 0.47], [10.87, 7.23, 9.83], [7.45, 1.9, 0.68], [10.96, 2.07, 3.76], [5.52, 5.61, 7.61], [10.08, 1.42, 5.98], [4.81, 9.85, 10.51], [6.82, 4.49, 9.75], [3.21, 3.46, 4.04], [3.71, 0.51, 9.73], [6.82, 1.36, 9.86], [6.99, 8.0, 3.5], [0.98, 2.13, 1.86], [8.89, 8.74, 7.86], [4.7, 8.38, 2.31], [3.18, 2.36, 0.68], [4.21, 5.29, 9.55], [6.36, 1.05, 7.28], [1.28, 1.12, 11.13], [10.29, 1.16, 1.53], [10.82, 8.76, 6.01], [8.61, 5.84, 2.46], [1.49, 5.06, 3.09], [1.63, 3.1, 7.6], [10.76, 3.69, 7.04], [10.92, 10.47, 8.55], [4.13, 10.23, 7.97], [1.14, 8.86, 7.68], [9.39, 10.27, 1.26], [8.97, 3.32, 4.81], [8.42, 2.5, 7.87], [7.16, 9.89, 5.18], [1.29, 10.08, 5.42], [7.51, 6.97, 9.34], [6.53, 9.29, 8.63], [8.21, 5.66, 0.0], [1.42, 10.1, 10.18], [1.76, 11.39, 8.0], [6.54, 6.9, 1.36], [2.94, 6.38, 7.34], [1.36, 7.55, 5.57], [4.37, 7.81, 8.98], [8.78, 7.91, 0.99], [5.65, 3.02, 3.34], [3.19, 5.81, 4.78], [8.49, 7.7, 5.44], [10.18, 0.12, 10.74], [10.46, 3.66, 1.85], [8.45, 9.09, 10.47], [6.81, 9.38, 1.4], [4.12, 1.15, 4.23], [10.69, 1.5, 8.54]], "P": [[6.15, 8.22, 2.22], [11.03, 2.36, 2.19], [0.79, 8.9, 6.12], [0.65, 4.16, 7.41], [6.91, 0.86, 11.38], [9.48, 1.95, 4.57], [4.55, 2.56, 4.22], [7.04, 8.43, 5.13], [2.93, 4.94, 3.43], [8.14, 6.56, 1.27], [1.74, 2.44, 0.38]], "Si": [[7.53, 1.22, 8.39], [10.61, 6.13, 8.78], [10.44, 11.35, 0.72], [8.2, 9.54, 0.44], [4.98, 9.31, 8.98], [3.34, 0.05, 8.22], [1.52, 11.12, 11.47], [5.49, 4.51, 8.84], [5.08, 2.04, 7.07], [7.88, 8.54, 9.09], [0.91, 10.17, 8.64], [8.03, 5.57, 9.95], [4.24, 11.28, 11.04], [9.96, 2.31, 7.35], [2.17, 6.19, 5.95], [10.08, 0.12, 9.15], [9.55, 7.93, 6.65], [4.23, 6.38, 8.28]]}}, "density": {"method": "The volume that VASP's r²SCAN+rVV10 gave after the learned potential's quench.", "known_error": "It was 4% from the measured density (root mean square) in 45 oxide glasses and dense films.", "g_per_cm3": 2.35}, "thermal_conductivity": {"method": "Calculated by the harmonic theory of Allen and Feldman, in r²SCAN+rVV10 without spin, by our plane-wave PAW DFT code. That relaxed the cell's atoms again at its volume, to 0.003 eV/Å, and found its force constants by perturbation theory, at 500 eV and Γ. They were interpolated to 4×4×4 wavevectors, with the long-ranged forces of the Born charges. A mode's diffusivity sums its couplings to the others by the heat flux, and we gave that sum's delta function a Gaussian's standard deviation of 1.4 meV, which is four spacings of the lower half of the modes. The modes have Bose–Einstein statistics, and the structure is frozen at every temperature. Anharmonicity, the long free paths of sound waves, any electrons' heat and a film's interfaces are left out.", "known_error": "It usually reads low, and it failed its check on films. For about 55 bulk oxide glasses at room temperature, it gave a median 0.8 of the measured value, and 0.65 to 1.1 for eight in ten. About a quarter of those were measured as diffusivities, which we multiplied by our own heat capacities. For 19 oxide and nitride films the median was 0.8 too, but that range was 0.5 to 1.6, and it predicted the changes between one laboratory's films no better than assuming none. In–Zn and In–Ga–Zn oxides read 0.45 to 0.75, and no oxide of Hf or Zr could be checked. Other temperatures are nearly unchecked, and the cold values can be much lower still, as Si₃N₄'s was at 100 K.", "cautions": ["Some of these results are doubtful; see the notes after them."], "at_300_k_w_per_m_k": 0.553, "along_x_y_and_z_at_300_k_w_per_m_k": [0.661, 0.507, 0.49], "by_temperature_w_per_m_k": {"100 K": 0.309, "150 K": 0.401, "200 K": 0.467, "250 K": 0.515, "300 K": 0.553, "400 K": 0.605, "500 K": 0.639, "600 K": 0.662}, "notes_on_the_results": {"cautions": ["In this cell, some interpolated modes away from Γ are imaginary, and are left out."]}}, "dielectric_response": {"method": "Perturbation theory in r²SCAN+rVV10 by our DFT code, on a shifted 2×2×2 mesh, with the ions' part from the harmonic modes at Γ. One soft mode can dominate that part in a cell.", "known_error": "These weren't themselves checked against measurements. In 356 oxide cells both constants were a median 2% above those of a method in VASP, whose static constant erred by about 25% against measured oxides. That one was 1.6 to 1.8 times too high for five of nine films with much La or Zr, and only 0.4 to 0.6 of the four highest measured constants, those of Nb₂O₅, SrTa₂O₆, LaLuO₃ and a bismuth borate.", "electronic_dielectric_constant": 2.19, "static_dielectric_constant": 6.14, "mean_born_charges_e": {"K": 1.21, "O": -1.52, "P": 3.27, "Si": 3.17}}, "run_times": ["r²SCAN+rVV10 relaxation, perturbation theory with a field and Allen–Feldman sums in our DFT code (103 atoms): 478 s on 16 vCPUs (AMD EPYC)."]}